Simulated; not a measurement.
{"formula": "Rb3NaIr2O8", "space_group": "C2/m", "property": "Mössbauer parameters", "of": {"nucleus": "193Ir"}, "method": {"name": "r²SCAN", "program": "dft", "known_error": "These runs use the DFT code's usual PAW data, as the ground state did."}, "notes": ["The hyperfine field rests on the calculated magnetic order, leaves out its orbital and dipolar parts, which can be as large, and isn't given as a value. It has hardly been tested at this nucleus, and may be several times off.", "Spin–orbit coupling is left out, which can move the gradients at and beside Ir. In our tests it moved some heavy elements' by next to nothing, and Bi's in Bi₂Se₃ by over half.", "The gradients are those of the magnetic state, whose order, uneven filling of the orbitals or slight distortion can give a site a gradient or an asymmetry that the structure's symmetry forbids.", "The gradient at Ir depends on how its open d shell is filled, which spin–orbit coupling, left out here, can change. In our tests on four salts of Fe with nearly degenerate d orbitals, the splittings were mostly 1.6 to 3 times too large.", "The remaining notes are on the crystal's structure and ground state.", "The magnetic orders were compared without spin–orbit coupling, which is strong on Ir, and can change which is lowest.", "r²SCAN can choose the wrong magnetic order, or give one to a crystal that really has none."], "caution": "The crystal's structure or ground state is in some doubt; see the notes after the results.", "structure": {"cell": {"a": 10.408, "b": 6.114, "c": 8.018, "beta": 93.62}, "sites": [["Rb", "2a", 0, 0, 0], ["Rb", "4i", 0.3395, 0, 0.6554], ["Na", "2c", 0, 0, 0.5], ["Ir", "4i", 0.3328, 0, 0.2164], ["O", "4i", 0.187, 0, 0.333], ["O", "4i", 0.3506, 0, 0.9995], ["O", "8j", 0.1057, 0.2417, 0.7025]], "relaxed_in": "r²SCAN", "starting_structure": "a calculated one, made by putting other elements into a structure from the Materials Project or the Crystallography Open Database and relaxing it with the learned potential PET-OMat"}, "values": {"sites": {"Ir": {"isomer_shift_mm_per_s": 2.1, "quadrupole_splitting_mm_per_s": -1.95, "Vzz_1e21_V_per_m2": -11.8, "asymmetry": 0.66, "Vzz_axis": "at 66° to its shortest bond (to O)", "contact_hyperfine_field_T": null}}}, "ground_state": {"method": "r²SCAN", "program": "dft", "energy_above_hull_meV_per_atom": 115, "magnetic_order": "antiferromagnetic"}, "notes_on_the_results": {"notes": ["The parameters are for atoms at rest. Velocities are for the γ ray of 73 keV. The splitting has the sign of eQVzz, for the ground level's tabulated quadrupole moment Q of +751 mb (Stone, IAEA, INDC(NDS)-0833, 2021).", "At Ir the calculation gives a contact hyperfine field of size 42.6 T.", "By Löwdin's projections in the DFT code, Ir's d orbitals hold 6.68 electrons, and dxy + dx²−y² − (dxz + dyz)/2 − dz² is −0.26, with z along the axis of Vzz. These counts move charge from anions to cations, so they compare only between sites with like neighbours, and to about 0.03 electron. A positive imbalance makes Vzz more positive, but uneven p orbitals, which aren't counted, often outweigh it.", "The isomer shift is against Ir metal, from the density at the nucleus by a straight line that is fitted to the measured shifts of 7 sites. So few sites make the known error itself unsure, and five of them are complex ions, which we calculated in salts of our own choice.", "The remaining notes are on the crystal's structure and ground state.", "The crystal's relaxation began in space group P-3m1 with 14 atoms in the primitive cell, and didn't keep that symmetry.", "Without a U, the gap in r²SCAN of a compound with moments on an open d shell can be several times too narrow."]}, "run_times": {"this_property": ["r²SCAN single point with electric field gradients (28 atoms, 72 k-points, spin-polarised): 1.9 min on 16 vCPUs (Intel Xeon).", "r²SCAN single point (28 atoms, 72 k-points, spin-polarised): 2.7 min on 16 vCPUs (Intel Xeon).", "Together these used 74 vCPU-minutes."]}}